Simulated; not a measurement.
{"formula": "RuRh6Zn", "space_group": "P4/mmm", "property": "Mössbauer parameters", "of": {"nucleus": "99Ru"}, "method": {"name": "r²SCAN", "program": "dft", "known_error": "In our tests its isomer shifts missed 11 measured ones by 0.06 mm/s on average, of a range of 1.9."}, "notes": ["The parameters are for atoms at rest. Velocities are for the γ ray of 89.4 keV. The coupling is eQVzz, for the excited level's tabulated quadrupole moment Q of +231 mb (Stone, IAEA, INDC(NDS)-0833, 2021).", "The isomer shift is against Ru metal, from the density at the nucleus by a straight line that is fitted to the measured shifts of 11 sites. Four of those are complex ions, which we calculated in salts of our own choice. We haven't compared this nucleus's calculated couplings with measured ones."], "structure": {"cell": {"a": 3.79, "c": 7.606}, "sites": [["Ru", "1a", 0, 0, 0], ["Rh", "1c", 0.5, 0.5, 0], ["Rh", "1d", 0.5, 0.5, 0.5], ["Rh", "4i", 0, 0.5, 0.2459], ["Zn", "1b", 0, 0, 0.5]], "relaxed_in": "r²SCAN", "starting_structure": "a calculated one from the Alexandria database"}, "values": {"sites": {"Ru": {"isomer_shift_mm_per_s": -0.08, "quadrupole_coupling_mm_per_s": -0.03, "Vzz_1e21_V_per_m2": -0.34, "asymmetry": 0, "Vzz_axis": "along c"}}}, "ground_state": {"method": "r²SCAN", "program": "dft", "energy_above_hull_meV_per_atom": 21, "magnetic_order": "none"}, "notes_on_the_results": {"notes": ["By Löwdin's projections, Ru's d orbitals hold 7.16 electrons, and dxy + dx²−y² − (dxz + dyz)/2 − dz² is +0.03, with z along the axis of Vzz. These counts move charge from anions to cations, so they compare only between sites with like neighbours, and to about 0.03 electron. A positive imbalance makes Vzz more positive, but uneven p orbitals, which aren't counted, often outweigh it."]}, "run_times": {"this_property": ["r²SCAN single point with electric field gradients (8 atoms, 3,584 k-points): 18 s on 16 vCPUs (AMD EPYC).", "r²SCAN single point with electric field gradients (8 atoms, 1,690 k-points): 32 s on 4 vCPUs (AMD EPYC).", "r²SCAN single point (8 atoms, 810 k-points): 26 s on 4 vCPUs (AMD EPYC).", "Together these used 8.7 vCPU-minutes."]}}